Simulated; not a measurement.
{"formula": "Na3ScPu2Se6", "space_group": "C2/m", "property": "electric field gradients and quadrupole couplings", "method": {"name": "r²SCAN+rVV10", "program": "dft", "known_error": "In our tests on 74 crystals, none a known magnet or with a U, 83 quadrupole couplings lay typically 10% from the measured ones, but small ones can be far off, and in four salts with nearly degenerate d orbitals Fe's Mössbauer splittings were mostly 1.6 to 3 times too large."}, "notes": ["The gradients are for atoms at rest. Vzz is the tensor's principal value of largest size. A coupling is the size of eQVzz/h, for the isotope's tabulated quadrupole moment Q (Stone, IAEA, INDC(NDS)-0833, 2021). A site's number counts its element's sites in the structure's order.", "Spin–orbit coupling is left out, which can move the gradients at and beside Pu. In our tests it moved some heavy elements' by next to nothing, and Bi's in Bi₂Se₃ by over half.", "The gradients are those of the magnetic state, whose order, uneven filling of the orbitals or slight distortion can give a site a gradient or an asymmetry that the structure's symmetry forbids. Where it makes a site's atoms differ, the largest is given. An NQR line leaves out the hyperfine field of that order, which would split it.", "The remaining notes are on the crystal's structure and ground state.", "A partly filled 5f shell has several states in r²SCAN, and a calculation can end in one that is up to 0.1 eV per atom above the lowest, with another gap and another ranking of the magnetic orders.", "r²SCAN puts the filled 5f levels of plutonium too high and the empty ones too low, so the real gap may be much wider than r²SCAN's.", "r²SCAN+rVV10 can choose the wrong magnetic order, or give one to a crystal that really has none."], "caution": "The crystal's structure or ground state is in some doubt; see the notes after the results.", "structure": {"cell": {"a": 7.116, "b": 12.449, "c": 7.226, "beta": 109.45}, "sites": [["Na", "2a", 0, 0, 0], ["Na", "4g", 0, 0.3302, 0], ["Sc", "2d", 0, 0.5, 0.5], ["Pu", "4h", 0, 0.1661, 0.5], ["Se", "4i", 0.2609, 0, 0.7308], ["Se", "8j", 0.235, 0.342, 0.731]], "relaxed_in": "r²SCAN+rVV10", "starting_structure": "a calculated one from the Alexandria database"}, "values": {"sites": {"Na1": {"Vzz_1e21_V_per_m2": 0.44, "asymmetry": 0.53, "Vzz_axis": "towards a neighbouring Se", "isotope": "23Na", "quadrupole_coupling_size_MHz": 1.1, "highest_NQR_line_MHz": 0.574}, "Na2": {"Vzz_1e21_V_per_m2": -0.25, "asymmetry": 0.03, "Vzz_axis": "at 14° to its shortest bond (to Se)", "isotope": "23Na", "quadrupole_coupling_size_MHz": 0.628, "highest_NQR_line_MHz": 0.314}, "Sc": {"Vzz_1e21_V_per_m2": -0.192, "asymmetry": 0.4, "isotope": "45Sc", "quadrupole_coupling_size_MHz": 1.02, "highest_NQR_line_MHz": 0.215}, "Pu": {"Vzz_1e21_V_per_m2": null}, "Se1": {"Vzz_1e21_V_per_m2": 4.29, "asymmetry": 0.53}, "Se2": {"Vzz_1e21_V_per_m2": 3.5, "asymmetry": 0.32}}}, "ground_state": {"method": "r²SCAN+rVV10", "program": "dft", "energy_above_hull_meV_per_atom": 10, "magnetic_order": "ferromagnetic", "kind_of_order_is_decided_in_this_method": false}, "notes_on_the_results": {"notes": ["In 10²¹ V/m², Vzz comes out as +13.0 (asymmetry 0.08) at Pu. That isn't given as a value, since the f shell may be partly filled, and this calculation can't be relied on for which of its orbitals are filled.", "The remaining notes are on the crystal's structure and ground state.", "The ground state's moments on plutonium are the spins alone, without the orbital moments that spin–orbit coupling brings. The real moments on plutonium, and their order, may be quite different, or they may vanish.", "The magnetic order is undecided, since the lowest states are too close to rank with confidence."]}, "run_times": {"this_property": ["r²SCAN+rVV10 single point with electric field gradients (12 atoms, 192 k-points, spin-polarised): 44 s on 16 vCPUs (AMD EPYC)."]}}